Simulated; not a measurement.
{"formula": "Ni5SbP", "space_group": "P4/mmm", "property": "phonon-limited electrical resistivity", "method": {"name": "An attempt at harmonic phonons and their coupling to each spin's electrons by linear response in PBEsol, without spin–orbit coupling", "program": "dft", "known_error": "It leaves out magnons and disorder of the spins, and in our tests it gave 0.24 to 0.79 times the measured resistivities of seven magnets that are ordered at 300 K, and Fe's current a polarisation of 21%, against 77% measured in a film (arXiv:2412.20531)."}, "notes": ["It's in PBEsol since we don't run r²SCAN's linear response on magnets."], "caution": "The crystal's structure or ground state is in some doubt; see the notes after the results.", "values": {"resistivity_300K_microohm_cm": null}, "structure": {"cell": {"a": 3.68, "c": 6.286}, "sites": [["Ni", "1a", 0, 0, 0], ["Ni", "4i", 0, 0.5, 0.2975], ["Sb", "1c", 0.5, 0.5, 0], ["P", "1b", 0, 0, 0.5]], "relaxed_in": "r²SCAN", "starting_structure": "a guess, made by putting other elements into another crystal's structure, and relaxing or resizing it with learned potentials"}, "ground_state": {"method": "r²SCAN", "program": "dft", "energy_above_hull_meV_per_atom": 5, "magnetic_order": "ferromagnetic", "kind_of_order_is_decided_in_this_method": false}, "notes_on_the_results": {"notes": ["No value is given. PBEsol loses its moments, so the response would be of another state than the ground state's. Either state may be the real one.", "The remaining notes are on the crystal's structure and ground state.", "The magnetic order is undecided, since the lowest states are too close to rank with confidence. DFT often gives a metal weak moments that the real one lacks, so this one's may not be real."]}, "run_times": {"this_property": ["PBEsol single point, 3 runs (7 atoms): from 11 s (100 k-points, spin-polarised) to 28 s (1,000 k-points, spin-polarised) on 4 vCPUs (Intel Xeon), summing to 54 s.", "PBEsol relaxation (7 atoms, 392 k-points, 5 steps): 15 s on 4 vCPUs (Intel Xeon).", "Together these used 4.6 vCPU-minutes."]}}